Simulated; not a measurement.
{"formula": "LiYbPb", "space_group": "P-6m2", "property": "orbital make-up of the electronic states", "method": {"name": "r²SCAN, with Löwdin's projections of the states", "program": "our DFT code", "known_error": "In our tests on 61 crystals, our DFT code and VASP agreed within 0.05 eV on a centre and 1 point on a share nine times in ten, but another choice of orbitals often changes a share by 10 to 60% of itself, and typically moves a centre by 0.1 eV, or by 0.3 for an early metal's d and 0.7 for a metal's p."}, "notes": ["Our DFT code projects the states on free atoms' orbitals, made orthogonal by Löwdin's method, and our own script averages over energy, so counts and shares are approximate.", "A shell's centre is the mean energy of the middle 80% of its filled states, over all its element's atoms, and its marks are the means around their 10% and 90% points. Its count includes its share of the bonds, so a formally empty shell has one too.", "Energies are from the Fermi level, and states are counted down to −12 eV, or −17 for Yb 5d, Pb 6s and Pb 6p. A shell may have gaps between its marks, so its centre is a mean and needn't be a level. Weight in a distant band can pull a mark far out, and the centre too.", "Densities of states are of both spins, and are converged to about 5%, except beside narrow peaks and in dips. Those at the Fermi level are averaged over about 0.1 eV, so beside a steep edge they take in its tail.", "The rest of the states lies in shells that aren't named, such as most elements' outer s, or in no orbital, as between the atoms. Most metals' empty p shells aren't projected on, so their neighbours' counts and shares take in part of that weight.", "The d shell of Yb is wide enough to take in part of the neighbours' states, so its weight in the filled states and at the Fermi level can be too high.", "These states are calculated without spin–orbit coupling, which would split Pb 6p and Yb 4f.", "The remaining notes are on the crystal's structure and ground state.", "r²SCAN binds trivalent Yb too weakly, by about 0.6 eV for each Yb atom beyond its usual error, and divalent YbCl₂ by 0.4, in our tests against measurement. It also puts Yb's filled 4f levels too high, which narrows the gap of a compound of divalent Yb or closes it."], "caution": "The crystal's structure or ground state is in some doubt; see the notes after the results.", "values": {"filled_shells": {"Yb 5d": {"electrons_per_atom": 1.7, "centre_eV": -2.77, "lower_mark_eV": -8.6, "upper_mark_eV": -0.5}, "Yb 4f": {"electrons_per_atom": 13.7, "centre_eV": -0.45, "lower_mark_eV": -0.7, "upper_mark_eV": -0.2}, "Pb 6s": {"electrons_per_atom": 1.4, "centre_eV": -8.51, "lower_mark_eV": -9.3, "upper_mark_eV": -6.7}, "Pb 6p": {"electrons_per_atom": 3.2, "centre_eV": -1.68, "lower_mark_eV": -3.2, "upper_mark_eV": -0.6}}, "states_at_the_fermi_level_per_eV_per_atom": null, "mean_states_per_eV_per_atom_in_ranges_from_the_fermi_level": {"−1.5 to 0 eV": 3.62, "−0.3 to 0 eV": 4.19, "0 to 0.3 eV": 0.31, "0 to 1.5 eV": 0.35}, "shares_at_the_fermi_level_percent": {"Yb 4f": 91, "Pb 6p": 4, "Yb 5d": 4, "the rest": 1}, "states_at_the_fermi_level_per_eV_per_atom_of_its_element": null}, "structure": {"cell": {"a": 4.872, "c": 10.8}, "sites": [["Li", "1a", 0, 0, 0], ["Li", "2h", "1/3", "2/3", 0.3052], ["Yb", "1f", "2/3", "1/3", 0.5], ["Yb", "2i", "2/3", "1/3", 0.1666], ["Pb", "1c", "1/3", "2/3", 0], ["Pb", "2g", 0, 0, 0.344]], "relaxed_in": "r²SCAN", "starting_structure": "a measured one from the Crystallography Open Database"}, "ground_state": {"method": "r²SCAN", "program": "our DFT code", "energy_above_hull_meV_per_atom": 0, "magnetic_order": "antiferromagnetic"}, "notes_on_the_results": {"notes": ["No value is given for the states at the Fermi level, since the states vary too steeply with energy there for an average to describe them.", "Within 1.5 eV of the Fermi level the density of states, per eV and atom and averaged over about 0.1 eV, is highest (13.78) at −0.50 eV. It stays above half of that from −0.58 to −0.38 eV. Within 1.5 eV of the Fermi level it is lowest (0.099) at +0.30 eV.", "The remaining notes are on the crystal's structure and ground state.", "Learned potentials relaxed some other structures of this formula and put them higher, and DFT didn't calculate them, so one may still be lower.", "DFT often gives a metal weak moments that the real one lacks, so this one's may not be real.", "Spin–orbit coupling takes the ground state's largest spin moment from 0.21 to 0.14 μB."]}, "run_times": {"this_property": ["Our DFT code, r²SCAN single point with density of states, with its SCF unconverged (18 atoms, 8×8×8 k-mesh, 14×14×14 k-mesh for the density of states, spin-polarised): 7.5 min on 16 vCPUs (AMD EPYC).", "Our DFT code, r²SCAN single point with density of states, 2 runs (18 atoms, 14×14×14 k-mesh for the density of states, spin-polarised): 20 min (8×8×8 k-mesh) and 36 min (11×11×11 k-mesh) on 32 vCPUs.", "Together these used 32 vCPU-hours."]}}